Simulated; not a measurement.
{"formula": "KF·2H2O", "space_group": "Pmc2_1", "property": "point defect", "of": {"defect": "interstitial K"}, "method": {"name": "r²SCAN+rVV10 supercell at one k-point, searched from several starting structures in PBEsol, relaxed in VASP, given its energies by single points in our DFT code, corrected for its size, and set against HSE06's band edges", "program": "VASP 6.6.1 for the supercells' structures, with our DFT code for their energies, our DFT code for the band edges and the permittivity, and pydefect 0.10.1 for the correction", "known_error": "This sort of defect wasn't checked systematically, but donors' levels deeper than 0.1 eV were 0.4 eV from measured ones on average, and anion vacancies' 0.6 eV; formation energies were 0.5 eV off for Schottky and Frenkel pairs, nearly all in halides, and a like calculation of neutral oxygen vacancies was 0.8 eV off. All those tests but the oxygen vacancies' had VASP's energies for the supercells, and not our DFT code's. The cells weren't relaxed again in our DFT code, which would usually change the energies only slightly."}, "notes": ["Charges from +1 to −1 were calculated, in a supercell of 64 atoms whose images lie 9.6 Å apart. There, at one mean-value k-point, away from Γ, VASP relaxed eight defect structures with PBEsol, and then, with r²SCAN+rVV10, the best at each charge that the defect held. A relaxation stops, often at its first step in the second functional, once it is predicted to gain under 4 meV more in the first or 8 meV in the second, and that gain is counted. One that runs out of steps may have up to 50 meV left. The size correction (after Kumagai and Oba) uses a static permittivity of 3.7 to 4.6 by axis.", "Only its likeliest places were calculated, so a lower one may have been missed. Only the nearest neighbours are listed, so longer bonds may be left out. HSE06 often makes so wide a gap too narrow, by a few tenths of an eV or, in the widest, by over 2 eV, so levels may lie further from one edge or both than is given, and one just inside the true gap may be missed. The edges' error also passes into the formation energies of charged states, and of those with a shallow or localised carrier.", "The remaining notes are on the crystal's structure and ground state.", "The gap in r²SCAN+rVV10 is typically 20 to 30% too narrow, by our tests."], "caution": "Some of these results are doubtful; see the notes after them.", "values": {"host_band_gap_eV": 7.27, "stable_charges": [1, 0], "further_charges_may_be_stable": true, "transition_levels": [{"charges": "+1/0", "above_valence_band_eV": null, "below_conduction_band_eV": null}], "formation_energy_with_fermi_level_at_valence_band_top_eV": {"+1": -3.02, "0": null}, "formation_energy_with_fermi_level_in_mid_gap_eV": 0.62, "growth_for_these_energies": {"favours_the_defect": "most", "chemical_potentials_from_elements_at_0_K_eV": {"K": -2.28}, "in_equilibrium_with": ["H₂ gas at 1000 K and 1 bar", "solid KF from the Materials Project", "solid KOH·2H₂O from the Materials Project"]}, "opposite_growth": {"chemical_potentials_from_elements_at_0_K_eV": {"K": -3.21}, "in_equilibrium_with": ["O₂ gas at 1000 K and 1 bar", "solid H₂O from the Materials Project", "solid KHF₂ from the Materials Project"], "adds_to_formation_energy_eV": 0.94}}, "structure": {"cell": {"a": 4.054, "b": 5.099, "c": 8.654}, "sites": [["K", "2a", 0, 0.1093, 0], ["O", "2a", 0, 0.3009, 0.2903], ["O", "2b", 0.5, 0.2068, 0.6048], ["H", "2b", 0.5, 0.2739, 0.7106], ["H", "2b", 0.5, 0.3621, 0.5386], ["H", "4c", 0.1906, 0.4054, 0.3228], ["F", "2b", 0.5, 0.4028, 0.893]], "relaxed_in": "r²SCAN+rVV10", "starting_structure": "a calculated one from the Materials Project"}, "ground_state": {"method": "r²SCAN+rVV10", "program": "our DFT code", "energy_above_hull_meV_per_atom": 0, "magnetic_order": "none"}, "notes_on_the_results": {"notes": ["Aligned by the mean electrostatic potential, HSE06's valence-band top lies 0.94 eV below r²SCAN+rVV10's, and its conduction-band bottom 0.50 eV above r²SCAN+rVV10's, whose gap is 5.83 eV with the supercell's settings. Unless it is said below, a deep level stays put while those edges move, so its depth changes by that edge's shift.", "The formation energies and levels are from single points in our DFT code with r²SCAN+rVV10, at the same k-point, on the structures that VASP relaxed: the perfect cell's and the defect's at a charge of +1. The elements' energies are our DFT code's too, as the chemical potentials are. The structures, the spins, the orbitals that decide which states count and the band masses are VASP's. So are r²SCAN's own gap and band edges above. Any other structure's energy is VASP's, plus the two codes' difference at the nearest of those charges.", "The level (+1/0) isn't settled: at a charge of 0, no state was found that holds its electron, but with a calculated band mass of 0.56 free-electron masses that would be bound too tightly for a hydrogen-like model. It isn't known whether the defect can turn negative.", "At a charge of +1, it has 7 H at 2.46 to 3.27 Å, 4 O at 2.59 to 2.68 Å, 2 F at 2.67 to 2.73 Å and 2 K at 3.30 to 3.46 Å, and one H atom has moved 1.7 Å away from it.", "From its element at 0 K, whatever else that would form, it costs 2.28 eV less.", "These further numbers aren't settled. With a calculated band mass of 0.56 free-electron masses, a hydrogen-like model would bind the electron at a charge of 0 by roughly 0.47 eV, though it doesn't hold for so tight an orbit.", "These numbers aren't settled, and are only for information. With the Fermi level at the valence-band top, the formation energy came out at 4.01 eV or less at a charge of 0. A bound isn't a run's energy, but that of the next charge with a weakly bound carrier added.", "F₂, H₂ and O₂ are taken as no richer than at 1000 K and 1 bar, and all else is at 0 K. With the Fermi level less than 3.02 eV above the valence-band top its energy is below zero, so it would form until it had pushed the Fermi level back. The supercell's shape and volume were held, and the strain around this K reaches its images, so the formation energies may be too high or too low."]}, "run_times": {"this_property": ["Our DFT code, r²SCAN single point, 2 runs (16 atoms): 8 s (48 k-points) and 15 s (210 k-points) on 4 vCPUs (AMD EPYC).", "Our DFT code, r²SCAN single point with band energies (16 atoms, 48 k-points, bands at 85 k-points): 7 s on 16 vCPUs (AMD EPYC).", "Our DFT code, r²SCAN single point with band energies, 2 runs (16 atoms, 48 k-points): 8 s (bands at 8 k-points) and 10 s (bands at 16 k-points) on 4 vCPUs (AMD EPYC).", "Our DFT code, HSE06 single point (16 atoms, 32 k-points): 20 s on 16 vCPUs (Intel Xeon).", "Our DFT code, r²SCAN single point with band energies (16 atoms, 108 k-points, bands at 4 k-points): 14 s on 4 vCPUs (Intel Xeon).", "Our DFT code, r²SCAN DFPT Γ-point phonons, permittivity and Born charges with their ground state (16 atoms, 48 k-points, further k-points of its own for the field's response): 39 s on 4 vCPUs (AMD EPYC 9R45).", "pydefect, finite-size charge corrections, 7 runs: 2 to 3 s each on 4 vCPUs, summing to 15 s.", "Our DFT code, r²SCAN+rVV10 single point, 2 runs (1 k-point): 9 s (65 atoms, charged cell) and 12 s (64 atoms) on 4 vCPUs (Intel Xeon).", "Our DFT code, r²SCAN+rVV10 single point with band energies (16 atoms, 108 k-points, bands at 4 k-points): 10 s on 4 vCPUs (Intel Xeon).", "Its runs, timed or not, include those on the perfect crystal, and any on an element, but not those behind its hull of competing phases."]}}